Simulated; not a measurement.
{"material": "amorphous Ta₀.₆Ho₀.₄O₂.₁ on 4H-SiC", "family": "amorphous insulators on GaN and silicon carbide", "design": {"channel": "4H-SiC", "host": "Ta", "guest": "Ho", "share": 0.4, "nitrogen": 0}, "what": "one cell of amorphous Ta₀.₆Ho₀.₄O₂.₁", "formula": "Ho12Ta18O63", "method": "Quenched from the melt with the learned potential PET-MAD, which also gave the vibrations, and relaxed with its cell in r²SCAN (our DFT code). The gap with vibrations is from one snapshot, so its difference from the gap at rest is noisy. A gap is at Γ. It passes over one filled level for every 20 anions, and up to as many empty ones that are spread over fewer than ten atoms. The optical permittivity is from r²SCAN in VASP.", "check_against_measurements": {"summary": "Barriers for holes were compared with 18 photoemission values from three groups, mostly of simple oxides on GaN. A change of insulator within one group's values was 0.63 eV off, against 1.03 eV for predicting no change, but among the metal oxides alone it was hardly better than predicting no change. Barriers for electrons failed the same check (1.6 eV off, no better than no change), and oxynitrides, the interface's own dipole and the other properties are unchecked.", "properties": {"barrier for holes": {"bar": "missed, with an error in a change of 0.63 eV, where 0.5 was allowed and predicting no change gives 1.03", "least_change_taken_as_resolved": "0.65 eV"}}, "failed": {"barrier for electrons": "an error in a change of 1.63 eV, against a bar of 0.50 and 1.60 for predicting no change"}}, "known_limit": "Against 12 measured cases on GaN and SiC, ten of this method's conduction edges were within about 0.8 eV, as often high as low. MgO's was about 3 eV too low, and that of an oxide of Al and Ti 1.5 eV too high. So a change in the barrier for electrons between insulators was no better than predicting none. Where our DFT code holds a lanthanide's 4f shell in the core, it uses pslibrary's PAW files with an added f projector. That projector was set by agreement with VASP, so a repeat in VASP isn't wholly independent.", "caveats": ["The learned potential treated Ho as Y. DFT has Ho with its 4f shell in the core, so the edges leave out any 4f levels.", "By our own rule, a cell is partly crystallised if its cations' strongest Bragg peak is over half a perfect crystal's. Glassy ones have 0.15 to 0.4 of it, and some lie between.", "The hybrid's gaps of these glasses can miss those of real films by about 2 eV either way. Silica's is 9.9 eV against a measured 8.9 (Afanas'ev and Stesmans, 2000), and MgO's barriers on GaN are 2.3 eV for holes and 0.1 for electrons, against a measured 1.2 and 2.8 (Supardan and colleagues, 2019)."], "quench_ps": 14.4, "partly_crystallised": false, "density_g_cm3": 7.892, "optical_permittivity_zz": 3.874, "gap_ev": {"r2scan": 3.94, "hse06": 5.022, "dielectric_dependent_pbe0": 5.867, "dielectric_dependent_pbe0_with_vibrations": 5.612}, "cations": {"Ho": {"anions_around": 6.75, "median_bond_angstrom": 2.297}, "Ta": {"anions_around": 5.667, "median_bond_angstrom": 1.962}}, "largest_force_left_ev_angstrom": 0.024, "structure_from_learned_potential": {"lattice_angstrom": [[10.969, 0.0, 0.0], [0.0, 10.969, 0.0], [0.0, 0.0, 10.969]], "sites_fractional": [["O", 0.253, 0.7019, 0.0951], ["Ho", 0.776, 0.8504, 0.7419], ["O", 0.978, 0.7848, 0.6928], ["Ta", 0.0718, 0.3588, 0.2613], ["O", 0.019, 0.8081, 0.2287], ["O", 0.551, 0.1346, 0.8229], ["O", 0.8535, 0.4087, 0.9462], ["Ta", 0.2555, 0.0595, 0.2439], ["Ho", 0.4774, 0.9583, 0.76], ["Ta", 0.7503, 0.5275, 0.8535], ["O", 0.7541, 0.8566, 0.2229], ["O", 0.8667, 0.8487, 0.4689], ["O", 0.6945, 0.065, 0.4132], ["Ho", 0.1351, 0.6542, 0.2613], ["O", 0.2917, 0.8777, 0.2764], ["O", 0.6659, 0.4037, 0.7791], ["O", 0.2971, 0.1664, 0.9632], ["Ta", 0.827, 0.1848, 0.4174], ["O", 0.755, 0.1691, 0.9153], ["Ta", 0.3915, 0.4876, 0.4314], ["O", 0.5754, 0.0105, 0.0701], ["O", 0.9444, 0.2837, 0.7686], ["O", 0.3823, 0.3266, 0.3955], ["O", 0.8425, 0.4674, 0.5382], ["O", 0.9767, 0.2847, 0.4021], ["Ta", 0.2042, 0.0349, 0.9353], ["O", 0.2415, 0.4926, 0.5234], ["O", 0.1621, 0.2066, 0.2445], ["Ta", 0.6008, 0.161, 0.0022], ["O", 0.4082, 0.1586, 0.5861], ["Ho", 0.5126, 0.1644, 0.3969], ["Ho", 0.6465, 0.8232, 0.0422], ["Ta", 0.4185, 0.6693, 0.1672], ["O", 0.669, 0.6578, 0.4863], ["O", 0.0554, 0.5855, 0.9659], ["O", 0.4751, 0.5191, 0.592], ["O", 0.0537, 0.0104, 0.577], ["Ta", 0.0147, 0.7214, 0.866], ["O", 0.3196, 0.5485, 0.9097], ["Ho", 0.7199, 0.2195, 0.7373], ["O", 0.1921, 0.4524, 0.1764], ["O", 0.6301, 0.8879, 0.8583], ["Ho", 0.6456, 0.4303, 0.1417], ["O", 0.6971, 0.3057, 0.4047], ["O", 0.9225, 0.0675, 0.3195], ["Ta", 0.5496, 0.6837, 0.631], ["O", 0.1886, 0.6987, 0.7786], ["O", 0.0388, 0.1011, 0.8993], ["O", 0.8535, 0.1827, 0.5808], ["Ta", 0.3362, 0.8635, 0.4467], ["O", 0.8968, 0.0039, 0.0696], ["O", 0.4571, 0.7433, 0.0066], ["O", 0.3278, 0.6117, 0.314], ["O", 0.4285, 0.7288, 0.4923], ["Ta", 0.9055, 0.9306, 0.2162], ["O", 0.5043, 0.303, 0.0318], ["Ta", 0.2495, 0.1052, 0.5865], ["O", 0.6827, 0.654, 0.7404], ["O", 0.2362, 0.047, 0.421], ["O", 0.1511, 0.7791, 0.4582], ["O", 0.4283, 0.7157, 0.7507], ["Ta", 0.7217, 0.4993, 0.4224], ["O", 0.8683, 0.0288, 0.7407], ["O", 0.6802, 0.5808, 0.9997], ["O", 0.3303, 0.9122, 0.8913], ["O", 0.1215, 0.8328, 0.9423], ["Ho", 0.9042, 0.2023, 0.0331], ["O", 0.4061, 0.1235, 0.2292], ["O", 0.0531, 0.5031, 0.3638], ["Ho", 0.3129, 0.3789, 0.0307], ["O", 0.1103, 0.3325, 0.972], ["Ho", 0.035, 0.4154, 0.5515], ["Ho", 0.2943, 0.5472, 0.7084], ["O", 0.1911, 0.0684, 0.7508], ["O", 0.9106, 0.5699, 0.7871], ["Ta", 0.0069, 0.1269, 0.7252], ["O", 0.6044, 0.8541, 0.6154], ["O", 0.9417, 0.3454, 0.1642], ["O", 0.4752, 0.9601, 0.4181], ["O", 0.7836, 0.5222, 0.2727], ["O", 0.4587, 0.5134, 0.1259], ["Ta", 0.2924, 0.7306, 0.9239], ["O", 0.1203, 0.4522, 0.7377], ["O", 0.1271, 0.2293, 0.6016], ["O", 0.8611, 0.7785, 0.915], ["Ta", 0.0186, 0.4327, 0.8765], ["Ta", 0.0172, 0.8505, 0.5399], ["Ho", 0.6518, 0.8533, 0.3983], ["O", 0.1714, 0.0052, 0.1031], ["O", 0.3112, 0.93, 0.6083], ["O", 0.5541, 0.4876, 0.3519], ["O", 0.7092, 0.2356, 0.1283], ["O", 0.5473, 0.7543, 0.2349]]}, "structure_after_r2scan": {"lattice_angstrom": [[10.841, -0.068, 0.048], [-0.068, 10.485, -0.274], [0.048, -0.274, 11.566]], "sites_fractional": [["O", 0.2278, 0.6927, 0.1019], ["Ho", 0.7681, 0.8557, 0.7549], ["O", 0.972, 0.7822, 0.6824], ["Ta", 0.0723, 0.3421, 0.2787], ["O", 0.0274, 0.8172, 0.227], ["O", 0.5491, 0.1313, 0.8218], ["O", 0.8662, 0.4356, 0.9514], ["Ta", 0.2668, 0.0421, 0.2462], ["Ho", 0.4699, 0.9403, 0.7616], ["Ta", 0.76, 0.5448, 0.8642], ["O", 0.755, 0.8671, 0.2067], ["O", 0.8652, 0.8368, 0.4551], ["O", 0.6901, 0.0627, 0.4176], ["Ho", 0.1241, 0.6475, 0.2692], ["O", 0.3018, 0.8541, 0.2716], ["O", 0.6751, 0.4071, 0.8016], ["O", 0.2909, 0.182, 0.9509], ["Ta", 0.8236, 0.1905, 0.4267], ["O", 0.7579, 0.1604, 0.9125], ["Ta", 0.392, 0.4972, 0.4388], ["O", 0.5701, 0.0253, 0.0647], ["O", 0.9447, 0.284, 0.7733], ["O", 0.3741, 0.3271, 0.4064], ["O", 0.8482, 0.4755, 0.5123], ["O", 0.9904, 0.2738, 0.4218], ["Ta", 0.2037, 0.0356, 0.9316], ["O", 0.2441, 0.5103, 0.5363], ["O", 0.1637, 0.186, 0.2565], ["Ta", 0.5968, 0.1725, 0.9911], ["O", 0.4079, 0.1563, 0.5844], ["Ho", 0.5071, 0.16, 0.4101], ["Ho", 0.6302, 0.8265, 0.0443], ["Ta", 0.3983, 0.6943, 0.1803], ["O", 0.6728, 0.6637, 0.4772], ["O", 0.0789, 0.599, 0.9435], ["O", 0.4891, 0.5038, 0.586], ["O", 0.0508, 0.0063, 0.5754], ["Ta", 0.0183, 0.7232, 0.8404], ["O", 0.3217, 0.5507, 0.9094], ["Ho", 0.722, 0.214, 0.7454], ["O", 0.1791, 0.4434, 0.1859], ["O", 0.6188, 0.8778, 0.8666], ["Ho", 0.6245, 0.4551, 0.1375], ["O", 0.6906, 0.3056, 0.394], ["O", 0.9158, 0.0592, 0.3362], ["Ta", 0.5687, 0.6777, 0.6249], ["O", 0.1944, 0.7007, 0.7784], ["O", 0.0392, 0.0982, 0.8919], ["O", 0.831, 0.2002, 0.5825], ["Ta", 0.3367, 0.8373, 0.4436], ["O", 0.924, 0.0344, 0.0844], ["O", 0.4316, 0.7597, 0.0258], ["O", 0.3189, 0.6275, 0.3282], ["O", 0.4345, 0.7088, 0.4995], ["Ta", 0.9117, 0.941, 0.2114], ["O", 0.4929, 0.3159, 0.0269], ["Ta", 0.2497, 0.093, 0.583], ["O", 0.6992, 0.6466, 0.729], ["O", 0.2442, 0.0323, 0.4206], ["O", 0.144, 0.7725, 0.4488], ["O", 0.4447, 0.7123, 0.7364], ["Ta", 0.7227, 0.4997, 0.4055], ["O", 0.8669, 0.0336, 0.7292], ["O", 0.6698, 0.5998, 0.9988], ["O", 0.3234, 0.9024, 0.8871], ["O", 0.1052, 0.8439, 0.9375], ["Ho", 0.9019, 0.2275, 0.0269], ["O", 0.4167, 0.1155, 0.2448], ["O", 0.0609, 0.4976, 0.3783], ["Ho", 0.3017, 0.3878, 0.0332], ["O", 0.0968, 0.3355, 0.979], ["Ho", 0.0407, 0.4209, 0.5563], ["Ho", 0.3123, 0.545, 0.7128], ["O", 0.1968, 0.0586, 0.7459], ["O", 0.9266, 0.5577, 0.7748], ["Ta", 0.017, 0.1239, 0.7285], ["O", 0.6127, 0.8591, 0.6253], ["O", 0.9351, 0.3192, 0.1952], ["O", 0.4765, 0.9404, 0.418], ["O", 0.7798, 0.5322, 0.2632], ["O", 0.4317, 0.5269, 0.1358], ["Ta", 0.2694, 0.7239, 0.9438], ["O", 0.1421, 0.4364, 0.7415], ["O", 0.1283, 0.2255, 0.6107], ["O", 0.8534, 0.7556, 0.8986], ["Ta", 0.0316, 0.4324, 0.8673], ["Ta", 0.0085, 0.8407, 0.5331], ["Ho", 0.6626, 0.8516, 0.3851], ["O", 0.2142, 0.0008, 0.0931], ["O", 0.3104, 0.9125, 0.5975], ["O", 0.5475, 0.4939, 0.344], ["O", 0.7065, 0.269, 0.1012], ["O", 0.5486, 0.7591, 0.2312]]}, "run_times": ["r²SCAN and HSE06 on the channel's crystal in our DFT code (8 atoms): 8 s on 16 vCPUs (Intel Xeon).", "melt, quench and vibrations of the glass with PET-MAD, 6 runs (93 atoms): 1,452 to 2,060 s each on 4 vCPUs (AMD EPYC).", "r²SCAN relaxation of the glass in our DFT code, 6 runs (93 atoms): 147 to 816 s each on 16 vCPUs (AMD EPYC, Intel Xeon).", "levels of the glass in our DFT code, once with HSE06 and twice with dielectric-dependent PBE0, 6 runs (93 atoms): 201 to 364 s each on 16 vCPUs (AMD EPYC, Intel Xeon).", "melt and quench of the insulator on the channel with PET-MAD, 10 runs (273 atoms): 1,102 to 1,738 s each on 16 vCPUs (AMD EPYC).", "r²SCAN relaxation of the stack in our DFT code, 10 runs (369 atoms): 293 to 980 s each on 16 vCPUs (Intel Xeon)."]}